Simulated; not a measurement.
{"formula": "U2Pd2Sn", "space_group": "P4/mbm", "property": "Mössbauer parameters", "of": {"nucleus": "119Sn"}, "method": {"name": "r²SCAN", "program": "dft", "known_error": "In our tests its isomer shifts missed 27 measured ones by 0.12 mm/s on average, and its splittings were typically a quarter off, and too large for tin(II)."}, "notes": ["The parameters are for atoms at rest. Velocities are for the γ ray of 23.87 keV. The splitting has the sign of eQVzz, for the excited level's tabulated quadrupole moment Q of −132 mb (Stone, IAEA, INDC(NDS)-0833, 2021).", "The hyperfine field rests on the calculated magnetic order, leaves out its orbital and dipolar parts, and isn't given as a value. At Sb in Pd₂MnSb it was 15% too large (Phys. Rev. C 13, OSTI 7362589).", "The isomer shift is against CaSnO₃ or SnO₂, from the density at the nucleus by a straight line that is fitted to the measured shifts of 27 sites. How well it ranks similar crystals hasn't been tested.", "Spin–orbit coupling is left out, which can move the gradients at and beside U and Sn. In our tests it moved some heavy elements' by next to nothing, and Bi's in Bi₂Se₃ by over half.", "The gradients are those of the magnetic state, whose order, uneven filling of the orbitals or slight distortion can give a site a gradient or an asymmetry that the structure's symmetry forbids.", "A range runs over a site's atoms, which the magnetic state makes differ.", "The remaining notes are on the crystal's structure and ground state.", "A partly filled 5f shell has several states in r²SCAN, and a calculation can end in one that is up to 0.1 eV per atom above the lowest, with another gap and another ranking of the magnetic orders. In our tests, r²SCAN's volumes for metals with moments on uranium ran from 4% too small to 7% too large.", "DFT can miss strong correlation in the 5f bands of uranium, so the real states at the Fermi level may be quite different.", "r²SCAN can give a metal moments that are too large, or that the real one lacks, and can choose the wrong order."], "caution": "The crystal's structure or ground state is in some doubt; see the notes after the results.", "structure": {"cell": {"a": 7.769, "c": 3.777}, "sites": [["U", "4g", 0.1781, 0.6781, 0], ["Pd", "4h", 0.3743, 0.8743, 0.5], ["Sn", "2b", 0, 0, 0.5]], "relaxed_in": "r²SCAN", "starting_structure": "a calculated one from the Materials Project"}, "values": {"sites": {"Sn": {"isomer_shift_mm_per_s": 1.89, "quadrupole_splitting_mm_per_s": {"from": -0.47, "to": -0.42}, "Vzz_1e21_V_per_m2": {"from": 5.06, "to": 5.63}, "asymmetry": 0, "Vzz_axis": "along c", "contact_hyperfine_field_T": null}}}, "ground_state": {"method": "r²SCAN", "program": "dft", "energy_above_hull_meV_per_atom": 27, "magnetic_order": "antiferromagnetic"}, "notes_on_the_results": {"notes": ["At Sn the calculation gives a contact hyperfine field of zero.", "By Löwdin's projections, Sn's valence shell holds 1.34 s and 2.74 p electrons, of which the p orbital along the axis of Vzz holds 0.86 electrons, and the two across it 0.94 each on average. These counts move charge from anions to cations, so they compare only between sites with like neighbours, and to about 0.03 electron. In our tests an imbalance of under 0.2 electron followed the gradient poorly. In a few test crystals an s electron was worth about +3.6 mm/s of shift, and a p electron −0.4.", "The remaining notes are on the crystal's structure and ground state.", "The ground state's moments on uranium are the spins alone, without the orbital moments that spin–orbit coupling brings. The real moments on uranium, and their order, may be quite different, and in many such metals they vanish.", "In its magnetic order, a distortion shifts atoms by up to 0.01 Å, which is averaged out in the structure that is given."]}, "run_times": {"this_property": ["r²SCAN single point with electric field gradients, 2 runs (20 atoms, spin-polarised): 3.2 min (256 k-points) and 3.4 min (384 k-points) on 16 vCPUs (AMD EPYC).", "r²SCAN single point (20 atoms, 256 k-points, spin-polarised): 3.1 min on 16 vCPUs (AMD EPYC).", "Together these used 2.6 vCPU-hours."]}}